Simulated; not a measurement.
{"formula": "LiCeI3", "space_group": "P2_1/m", "property": "magnetic ground state among collinear orders", "method": {"name": "r²SCAN+U (U = 1 eV on Ce)", "program": "dft", "known_error": "On oxides and halides of Ce and uranium we have tested it on only two measured magnets, which are too few to give its error."}, "notes": ["The moments are spins alone, and a site's is that within a sphere whose radius is about 0.4 of its atom's shortest bond.", "The ground state leaves out spin–orbit coupling, which may narrow or close its gap.", "In our tests on UO₂, CeO₂ and CeF₃, the gap in r²SCAN+U was about 1 to 3 eV too narrow (against the measured gaps in Chen and Kaltsoyannis, J. Phys. Chem. C 126, 11426, 2022; Lukens et al., Chemical Science, 2023; and Itoh et al., Journal of Luminescence, 2009)."], "caution": "Some of these results are doubtful; see the notes after them.", "values": {"magnetic_order": "ferromagnetic", "kind_of_order_is_decided_in_this_method": false, "net_moment_μB_per_formula_unit": 2.0, "magnetisation_T": 0.12, "site_moments_μB": {"Ce": 1.45}}, "structure": {"cell": {"a": 8.16, "b": 4.393, "c": 10.787, "beta": 93.33}, "sites": [["Li", "2e", 0.1057, 0.25, 0.3948], ["Ce", "2e", 0.4313, 0.25, 0.8579], ["I", "2e", 0.0936, 0.25, 0.6584], ["I", "2e", 0.4308, 0.25, 0.3324], ["I", "2e", 0.7863, 0.25, 0.0025]], "relaxed_in": "r²SCAN+U (U = 1 eV on Ce)", "starting_structure": "a calculated one from the Alexandria database"}, "ground_state": {"method": "r²SCAN+U", "program": "dft", "energy_above_hull_meV_per_atom": 15}, "notes_on_the_results": {"notes": ["By their coarse meshes of k-points, the list's energies can be several meV off.", "The competing phase LiI in space group P6_3mc has its ions in tetrahedra, and isn't the usual form, which is rock salt.", "The magnetic order is undecided, since the lowest states are too close to rank with confidence. One of them has opposed spins and no net moment, and the values are for another.", "No state is clearly lower than this one, of those found from 11 collinear starts. The list's distances and energies, per Ce, are from rougher runs with fewer k-points, on the structure relaxed from parallel spins. With the full k-points, and relaxed only where that promised a gain, the best other state lies 0.2 meV per Ce lower. That is so slight that parallel spins are shown by convention. The gap depends on the order: in r²SCAN+U and on the same k-points, another state, with opposed spins and no net moment, has a gap that is 0.11 eV wider. The list leaves out further states, from +36 up.", "The electrons with a U may settle in several states, and this is the lowest that a search found in this cell. The moment on Ce is the spin alone, without the orbital moment, which opposes the spin and is usually larger. A run that starts from free atoms' orbitals, with high parallel spins, ends instead in another insulating state. That lies 22 meV per atom above the lowest state that a search of the orbitals finds, with both on a starting guess that a learned potential had relaxed and DFT hadn't.", "Its bands and formation energy have no values with spin–orbit coupling, since the run with it ended with other moments than the run without, which may or may not be the coupling's doing.", "The sizes of their spin moments in μB with the coupling, and in brackets without it, are: Ce 0.56 (1.45), net 0.01 (2.00) per formula unit."]}}